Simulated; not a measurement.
{"formula": "NbRuPd", "space_group": "Cmcm", "property": "relaxed structure and formation energy", "method": {"name": "r²SCAN", "program": "dft", "known_error": "On alloys and other crystals with few anions or none in our tests, it missed measured formation enthalpies by 0.05 eV per atom and volumes by 1.5% on average. Its competing phases and elements may have used any of our builds. Put on one zero, their energies agreed within 0.13 meV per atom in nine of ten, but about one magnetic run in fifty ended in another state."}, "notes": ["A learned potential took the relaxation's first steps, and DFT finished it. No distortion of lower symmetry was looked for, except any that an order of spins or orbitals brings, so the crystal may be unstable against one.", "The hull is built from a list of measured and predicted phases of these elements, in the same method. Most of those were relaxed by a learned potential and then loosely by DFT, which in a few left the potential's cell as it was.", "In our tests the cohesive energies of 22 transition metals missed by 0.4 eV per atom on average, and a compound carries its elements' errors in proportion.", "The states at the Fermi level are averaged over about 0.1 eV.", "The formation energy is relative to bcc Nb, hcp Ru and fcc Pd (ferromagnetic in r²SCAN, unlike the real metal; the moments lower that metal by about 10 meV per Pd atom).", "Our list of phases has no other structure of this formula, so none was compared."], "values": {"formation_energy_eV_per_atom": -0.297, "energy_above_hull_meV_per_atom": 63, "cohesive_energy_eV_per_atom": 5.91, "band_gap_eV": 0.0, "states_at_fermi_level_per_eV_per_atom": 0.71, "unenhanced_sommerfeld_coefficient_mJ_per_K2_per_mol_of_atoms": 1.67, "density_g_per_cm3": 10.81, "volume_Å3_per_atom": 15.38, "magnetic_order": "none", "dimensions_of_bonding": 3, "is_polar": false, "nearest_neighbours_Å": {"Pd–Pd": 2.68, "Nb–Ru": 2.69}, "neighbours": {"Nb": "6 Ru (4 at 2.69 and 2 at 2.72 Å), 4 Pd (2 at 2.77 and 2 at 2.92 Å) and 4 Nb (2 at 3.12 and 2 at 3.38 Å)", "Ru": "6 Nb (4 at 2.69 and 2 at 2.72 Å), 2 Pd at 2.81 Å and 4 Ru (2 at 2.84 and 2 at 3.12 Å)", "Pd": "6 Pd (4 at 2.68 and 2 at 3.12 Å), 4 Nb (2 at 2.77 and 2 at 2.92 Å) and 2 Ru at 2.81 Å"}, "lowest_mixture_of_other_formulas": [{"formula": "Nb3Ru5", "space_group": "Pbam", "share_of_atoms": 0.533, "formation_energy_eV_per_atom": -0.292, "structure_is_from": "our own calculations"}, {"formula": "NbPd3", "space_group": "Pmmn", "share_of_atoms": 0.267, "formation_energy_eV_per_atom": -0.442, "structure_is_from": "the Materials Project"}, {"formula": "NbPd2", "space_group": "Immm", "share_of_atoms": 0.2, "formation_energy_eV_per_atom": -0.436, "structure_is_from": "the Materials Project"}], "energy_above_that_mixture_meV_per_atom": 63}, "structure": {"cell": {"a": 3.124, "b": 13.705, "c": 4.311}, "sites": [["Nb", "4c", 0, 0.0948, 0.25], ["Ru", "4c", 0, 0.4324, 0.25], ["Pd", "4c", 0, 0.7616, 0.25]], "relaxed_in": "r²SCAN", "before_relaxation": {"source": "a calculated one from the Alexandria database", "space_group": "Cmcm", "cell": {"a": 3.122, "b": 13.9, "c": 4.364}, "sites": [["Nb", "4c", 0, 0.0955, 0.25], ["Ru", "4c", 0, 0.4339, 0.25], ["Pd", "4c", 0, 0.764, 0.25]]}}, "notes_on_the_results": {"notes": ["No lower state came from starting with parallel or opposed spins."]}, "run_times": {"relaxation_and_ground_state": ["The learned potential PET-MAD, first guess at the structure, which DFT may not use (6 atoms): 14 s on 4 vCPUs (AMD EPYC).", "r²SCAN single point, 10 runs: from 8 s (6 atoms, 400 k-points, light settings) to 34 s (12 atoms, 200 k-points, spin-polarised, light settings) on 4 vCPUs (AMD EPYC), summing to 3.0 min.", "r²SCAN single point, 2 runs (12 atoms, 200 k-points, spin-polarised, light settings): 14 to 15 s each on 16 vCPUs (AMD EPYC).", "r²SCAN relaxation (6 atoms, 450 k-points, 6 steps): 23 s on 4 vCPUs (AMD EPYC).", "r²SCAN relaxation (6 atoms, 960 k-points, 4 steps): 10 s on 16 vCPUs (AMD EPYC).", "r²SCAN single point with band energies (6 atoms, 560 k-points, bands at 412 k-points): 10 s on 16 vCPUs (AMD EPYC).", "Together these used 28 vCPU-minutes."]}}